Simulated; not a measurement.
{"formula": "C11H18N4S3", "space_group": "P2_1", "property": "refractive index and optical absorption", "method": {"name": "r²SCAN+rVV10 by independent particles, moved to HSE06's gap, without excitons, local fields, phonons or spin–orbit coupling", "program": "dft", "known_error": "In our tests on three crystals of molecules or rare-gas atoms the refractive index was 6 to 9% too high, partly because their relaxed cells are denser than the measured ones."}, "notes": ["Local fields, which are strong in a molecule or a molecular ion, would lower the index most along its bonds, and can halve the birefringence.", "The onsets rest on HSE06's gap, which is too narrow in such crystals, and leave out excitons, which lower a real edge and so take back much of that error, or reverse it. In our two tests, that gap lay 0.3 and 0.4 eV above the measured edge of absorption.", "Coordinates of k are in the reciprocal axes of the conventional cell.", "The remaining notes are on the crystal's structure and ground state.", "In a crystal of molecules, the gap in r²SCAN+rVV10 was typically 35 to 45% narrower than by G₀W₀ in our tests."], "values": {"refractive_index_at_long_wavelengths": 1.83, "electronic_permittivity": 3.36, "refractive_index_at_589_nm": 1.89, "refractive_index_at_589_nm_by_polarisation": {"at 48° from a": 1.75, "along b": 1.84, "at 37° from c": 2.06}, "birefringence_at_long_wavelengths": 0.271, "birefringence_at_589_nm": 0.31, "abbe_number": 19, "onset_of_direct_absorption_at_1_per_μm_eV": 3.68, "onset_above_band_gap_eV": 0.33, "onset_of_direct_absorption_at_10_per_μm_eV": 3.73, "direct_absorption_at_589_nm_per_μm": 0, "efficiency_of_an_ideal_solar_cell_0.5_μm_thick_by_direct_absorption_percent": 0.6}, "structure": {"cell": {"a": 5.546, "b": 9.771, "c": 12.781, "beta": 101.36}, "sites": [["C", "2a", -0.0091, 0, 0.1651], ["C", "2a", 0.0332, 0.2916, 0.5925], ["C", "2a", 0.0296, 0.2896, 0.2428], ["C", "2a", 0.0597, 0.2126, 0.0604], ["C", "2a", 0.0977, 0.0597, 0.0733], ["C", "2a", 0.1448, 0.8723, 0.4906], ["C", "2a", 0.2242, 0.5812, 0.8104], ["C", "2a", 0.2322, 0.72, 0.6455], ["C", "2a", 0.3283, 0.3937, 0.1648], ["C", "2a", 0.3897, 0.7104, 0.2167], ["C", "2a", 0.4891, 0.5851, 0.2822], ["H", "2a", -0.0301, 0.8289, 0.3274], ["H", "2a", 0.0166, 0.6834, 0.4117], ["H", "2a", 0.0071, 0.0142, -0.0024], ["H", "2a", 0.0728, 0.3957, 0.8548], ["H", "2a", 0.1001, 0.9815, 0.4845], ["H", "2a", 0.1337, 0.7384, 0.968], ["H", "2a", 0.1658, 0.2534, 0.0041], ["H", "2a", 0.1336, -0.0056, 0.2375], ["H", "2a", 0.2199, 0.3027, 0.5782], ["H", "2a", 0.1938, 0.7221, 0.2161], ["H", "2a", 0.2924, 0.0347, 0.0838], ["H", "2a", 0.3323, 0.521, 0.7646], ["H", "2a", 0.3353, 0.8593, 0.4812], ["H", "2a", 0.3474, 0.6174, 0.8825], ["H", "2a", 0.3231, 0.0622, 0.7269], ["H", "2a", 0.416, 0.7007, 0.1346], ["H", "2a", 0.4837, 0.8027, 0.2517], ["H", "2a", 0.4911, 0.6024, 0.367], ["N", "2a", 0.1253, 0.8288, 0.5968], ["N", "2a", 0.1422, 0.6995, 0.7412], ["N", "2a", 0.1438, 0.2915, 0.1592], ["N", "2a", 0.3369, 0.4658, 0.2518], ["S", "2a", 0.1159, 0.4119, 0.3393], ["S", "2a", 0.4384, 0.6162, 0.6054], ["S", "2a", 0.5015, 0.4135, 0.0714]], "relaxed_in": "r²SCAN+rVV10", "starting_structure": "a measured one from the Crystallography Open Database"}, "ground_state": {"method": "r²SCAN+rVV10", "program": "dft", "energy_above_hull_meV_per_atom": 173, "magnetic_order": "none"}, "notes_on_the_results": {"notes": ["Every transition is moved up by 0.74 eV, which makes the least direct gap 3.68 eV, as in HSE06. The band gap in HSE06 is 3.35 eV, and without phonons nothing is absorbed between the two.", "The transition across r²SCAN+rVV10's least direct gap, at a point near k = (0.42, 0, −0.28), is weak: its Kane energy 2|p|²/m is 0.20 eV, as a mean over polarisations. The first transition at that point whose mean Kane energy is 1 eV or more lies 1.26 eV higher. But absorption is strong just above that gap, so the transition across the least direct gap doesn't describe the edge.", "The polarisations' onsets lie close together: their spread, from where one reaches 1 per μm to where all do, is 0.03 eV.", "Up to 11 eV, the mean ε₂, smoothed by 0.1 eV, has peaks of 1.7 at 3.8 eV, 4.2 at 5.0 eV, 2.6 at 6.6 eV and 3.4 at 8.2 eV.", "The remaining notes are on the crystal's structure and ground state.", "Its volume ends 6% smaller than in the measured structure from which it began. The calculation leaves out thermal and zero-point expansion."]}, "run_times": {"this_property": ["HSE06 single point with band energies (72 atoms, 16 k-points, bands at 5 k-points): 87 s on 32 vCPUs (Intel Xeon).", "r²SCAN+rVV10 single point with independent-particle optics (72 atoms, 30 k-points, 268 bands, k·p interpolation between the k-points): 49 s on 16 vCPUs (Intel Xeon).", "r²SCAN+rVV10 single point with independent-particle optics (72 atoms, 30 k-points, 1 k-point for the optics, 99 empty bands): 48 s on 16 vCPUs (Intel Xeon).", "Together these used 72 vCPU-minutes."]}}